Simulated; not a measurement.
{"formula": "KInS2", "space_group": "C2/c", "property": "relaxed structure and ground state", "method": {"name": "revPBE", "program": "dft", "in_general": "The crystal is relaxed with density functional theory in a plane-wave PAW code, using revPBE, a GGA functional, with spin. DFT starts from a learned potential's guess (PET-MAD or PET-OMat) where that lies near the starting structure, and from the starting structure too where the guess goes far. A few collinear magnetic orders are tried wherever a moment survives, and the relaxation keeps the starting symmetry unless such an order lowers it. All this is at 0 K, for perfectly ordered crystals, without zero-point energy, spin–orbit coupling, a Hubbard U or long-range dispersion forces."}, "values": {"volume_Å3_per_atom": 30.92, "density_g_per_cm3": 2.93, "formation_energy_eV_per_atom": -0.929, "band_gap_eV": 2.07, "least_direct_gap_eV": 2.08, "magnetic_order": "none"}, "structure": {"cell": {"a": 11.372, "b": 11.371, "c": 15.569, "beta": 100.62}, "sites": [["K", "8f", 0.0354, 0.1887, 0.3851], ["K", "8f", 0.2157, 0.439, 0.1171], ["In", "8f", 0.1005, 0.1886, 0.6574], ["In", "8f", 0.1469, 0.4358, 0.8432], ["S", "4e", 0, 0.4312, 0.25], ["S", "4e", 0, 0.9448, 0.25], ["S", "8f", 0.0475, 0.3126, 0.9425], ["S", "8f", 0.203, 0.0632, 0.5605], ["S", "8f", 0.243, 0.188, 0.2492]], "relaxed_in": "revPBE", "starting_structure": "a measured one from the Crystallography Open Database", "before_relaxation": {"space_group": "C2/c", "cell": {"a": 11.003, "b": 10.995, "c": 15.021, "beta": 100.6}, "sites": [["K", "8f", 0.0342, 0.1874, 0.384], ["K", "8f", 0.2168, 0.4382, 0.1165], ["In", "8f", 0.1004, 0.1885, 0.6552], ["In", "8f", 0.1478, 0.4361, 0.8448], ["S", "4e", 0, 0.4284, 0.25], ["S", "4e", 0, 0.9487, 0.25], ["S", "8f", 0.0485, 0.3129, 0.9464], ["S", "8f", 0.2017, 0.0643, 0.5557], ["S", "8f", 0.2403, 0.1879, 0.2494]]}}, "measured": ["Measured at an unlisted temperature: a = 11.003 Å, b = 10.995 Å, c = 15.021 Å and β = 100.60° (Eisenmann and Hofmann, Zeitschrift für Kristallographie 195, 318, 1991; COD 8104474). The relaxed volume is 10.8% larger. In the measured cell, the relaxed fractional coordinates put every atom within 0.08 Å of its measured place."], "notes_on_the_results": {"notes": ["Relaxed KInS₂: space group C2/c, 32 atoms in the primitive cell, 30.92 Å³ per atom, 2.93 g/cm³", "Neighbours: K1 has 6 S at 3.32 to 3.46 Å [distorted KS₆ trigonal prism; 2 more S at 4.07 to 4.14 Å]. K2 has 6 S at 3.35 to 3.50 Å [distorted KS₆ trigonal prism; 2 more S at 4.10 to 4.15 Å]. In1 and In2 have 4 S at 2.50 to 2.51 Å [InS₄ tetrahedron]. S1, S2 and S5 have 2 In at 2.51 Å (106° apart) and 4 K at 3.45 to 3.50 Å. S3 and S4 have 2 In at 2.50 to 2.51 Å (105 to 108° apart) and 2 K at 3.32 to 3.38 Å. The shortest In–In distance is 3.98 Å.", "Formation energy: −0.929 eV per atom, from bcc K (space group Im-3m), tetragonal In (space group I4/mmm) and orthorhombic S₈ (space group Fddd).", "Magnetism: no moments survive from a start with parallel spins.", "Band gap (revPBE): 2.07 eV, indirect, from a point near k = (0.2, 0.2, −0.13) to Γ. At their nearest, the two edges' k-points lie 0.16 Å⁻¹ apart. The least direct gap is 2.08 eV, at Γ. Here k is in the reciprocal axes of the conventional cell."]}, "run_times": {"this_calculation": ["The learned potential PET-MAD, first guess at the structure, which DFT may not use (32 atoms): 13 s on 4 vCPUs (AMD EPYC).", "revPBE single point (32 atoms, 12 k-points, spin-polarised): 56 s on 4 vCPUs (Intel Xeon).", "revPBE single point (32 atoms, 48 k-points): 15 s on 16 vCPUs (AMD EPYC).", "revPBE relaxation (32 atoms, 12 k-points, 5 steps): 8 s on 16 vCPUs (AMD EPYC).", "revPBE single point with band energies, 2 runs (32 atoms, 12 k-points): 12 s (bands at 20 k-points) and 15 s (bands at 37 k-points) on 16 vCPUs (AMD EPYC).", "Together these used 18 vCPU-minutes."]}}